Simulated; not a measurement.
{"formula": "TlBa2PuO6", "space_group": "C2/m", "property": "orbital make-up of the electronic states", "method": {"name": "r²SCAN+U (U = 1 eV on Pu), with Löwdin's projections of the states", "program": "dft", "known_error": "We haven't tested it with a U on an f shell, and without a U another choice of orbitals often changes a share by 10 to 60% of itself, and typically moves a centre by 0.1 eV, or by 0.3 for an early metal's d and 0.7 for a metal's p."}, "notes": ["The DFT code projects the states on free atoms' orbitals, made orthogonal by Löwdin's method, and our own script averages over energy, so counts and shares are approximate.", "A shell's centre is the mean energy of the middle 80% of its filled states, over all its element's atoms, and its marks are the means around their 10% and 90% points. Its count includes its share of the bonds, so a formally empty shell has one too.", "What a shell has below the lowest energy that is counted, as in the 2s bands of N, O and F, is left out, so its count can be short.", "Energies are from the valence-band top, and states are counted down to −12 eV, or −17 for Tl 6s and Ba 5p. A shell may have gaps between its marks, so its centre is a mean and needn't be a level. Weight in a distant band can pull a mark far out, and the centre too.", "The U lowers the filled states of the shell that it acts on and raises the empty ones, so these figures depend on its size.", "In reality the 5f states of Pu are much changed by spin–orbit coupling and by correlation, which are left out, so their figures are only a rough guide.", "The shares of the highest filled and the lowest empty state are means over any states that are degenerate with them. Those within 0.3 eV can differ, since a flatter band nearby can outweigh that state.", "The rest of the states lies in shells that aren't named, such as most elements' outer s, or in no orbital, as between the atoms. Most metals' empty p shells aren't projected on, so their neighbours' counts and shares take in part of that weight.", "The empty d shell of Ba is projected on for the shares, and not for the counts.", "The d shells of Ba and Pu are wide enough to take in part of the neighbours' states, so their weight in the filled states can be too high.", "These states are calculated without spin–orbit coupling, which would split Ba 5p and Tl 6p.", "The remaining notes are on the crystal's structure and ground state.", "With spin–orbit coupling a gap in r²SCAN+U is usually too narrow, so it needn't be nearer the real one than the gap without.", "r²SCAN+U can choose the wrong magnetic order, or give one to a crystal that really has none."], "caution": "The crystal's structure or ground state is in some doubt; see the notes after the results.", "structure": {"cell": {"a": 10.807, "b": 6.185, "c": 6.457, "beta": 123.22}, "sites": [["Tl", "2a", 0, 0, 0], ["Ba", "4i", 0.2468, 0, 0.7322], ["Pu", "2d", 0, 0.5, 0.5], ["O", "4i", 0.2982, 0, 0.1867], ["O", "8j", 0.0685, 0.2736, 0.3608]], "relaxed_in": "r²SCAN+U (U = 1 eV on Pu)", "starting_structure": "a calculated one from the Alexandria database"}, "values": {"filled_shells": {"Tl 6s": {"electrons_per_atom": 1.7, "centre_eV": -3.57, "lower_mark_eV": -5.6, "upper_mark_eV": -0.3}, "Tl 6p": {"electrons_per_atom": 0.7, "centre_eV": -3.15, "lower_mark_eV": -6.4, "upper_mark_eV": -1.4}, "Ba 5p": {"electrons_per_atom": 5.9, "centre_eV": -11.58, "lower_mark_eV": -11.8, "upper_mark_eV": -10.8}, "Pu 6d": {"electrons_per_atom": 1.8, "centre_eV": -3.75, "lower_mark_eV": -6.2, "upper_mark_eV": -3.2}, "Pu 5f": {"electrons_per_atom": 4.7, "centre_eV": -2.45, "lower_mark_eV": -3.4, "upper_mark_eV": -1.1}, "O 2p": {"electrons_per_atom": 4.8, "centre_eV": -2.59, "lower_mark_eV": -4.1, "upper_mark_eV": -1.2}}, "shares_within_0.3_eV_of_the_valence_band_top_percent": {"O 2p": 50, "Tl 6s": 24, "Pu 5f": 15, "Pu 6d": 1, "Ba 5d": 1, "the rest": 9}, "shares_within_0.3_eV_of_the_conduction_band_bottom_percent": {"Pu 5f": 77, "O 2p": 17, "Ba 5d": 2, "Tl 6p": 1, "the rest": 2}, "shares_of_the_highest_filled_state_percent": {"O 2p": 60, "Tl 6s": 27, "the rest": 13}, "shares_of_the_lowest_empty_state_percent": {"Pu 5f": 81, "O 2p": 9, "Ba 5d": 5, "Tl 6p": 4, "the rest": 1}}, "ground_state": {"method": "r²SCAN+U", "program": "dft", "energy_above_hull_meV_per_atom": 60, "magnetic_order": "antiferromagnetic"}, "notes_on_the_results": {"notes": ["The highest energy at which Ba 5p holds most of the states is −11.28 eV, and the next band begins 1.05 eV above that.", "The remaining notes are on the crystal's structure and ground state.", "The ground state's moments on plutonium are the spins alone, without the orbital moments that spin–orbit coupling brings. The real moments on plutonium, and their order, may be quite different, or they may vanish.", "The electrons with a U may settle in several states, and this is the lowest that a search found in this cell."]}, "run_times": {"this_property": ["r²SCAN+U single point with density of states, 2 runs (20 atoms, 5×5×5 k-mesh, 11×11×11 k-mesh for the density of states, spin-polarised): 2.3 to 2.5 min each on 16 vCPUs (AMD EPYC).", "Of these, the runs added for the analysis of the shells (methods run: r²SCAN+U) used 37 vCPU-minutes.", "Of these, the runs added for the analysis of the band edges (methods run: r²SCAN+U) used 40 vCPU-minutes.", "A calculation may also rest on runs that weren't added for it."]}}